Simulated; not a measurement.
{"formula": "SrZnIn4", "space_group": "Cmcm", "property": "orbital make-up of the electronic states", "method": {"name": "r²SCAN, with Löwdin's projections of the states", "program": "our DFT code", "known_error": "In our tests on 61 crystals, our DFT code and VASP agreed within 0.05 eV on a centre and 1 point on a share nine times in ten, but another choice of orbitals often changes a share by 10 to 60% of itself, and typically moves a centre by 0.1 eV, or by 0.3 for an early metal's d and 0.7 for a metal's p."}, "notes": ["Our DFT code projects the states on free atoms' orbitals, made orthogonal by Löwdin's method, and our own script averages over energy, so counts and shares are approximate.", "A shell's centre is the mean energy of the middle 80% of its filled states, over all its element's atoms, and its marks are the means around their 10% and 90% points. Its count includes its share of the bonds, so a formally empty shell has one too.", "In our tests against measurement (in arXiv:1505.05245 and arXiv:2007.11150), r²SCAN put the d states of Zn and Cd 1.6 to 3.2 eV too high.", "Energies are from the Fermi level, and states are counted down to −17 eV. A shell may have gaps between its marks, so its centre is a mean and needn't be a level. Weight in a distant band can pull a mark far out, and the centre too.", "Densities of states are of both spins, and are converged to about 5%, except beside narrow peaks and in dips. Those at the Fermi level are averaged over about 0.1 eV, so beside a steep edge they take in its tail.", "The rest of the states lies in shells that aren't named, such as most elements' outer s, or in no orbital, as between the atoms. Most metals' empty p shells aren't projected on, so their neighbours' counts and shares take in part of that weight.", "The empty d shell of Sr is projected on for the shares, and not for the counts.", "The d shell of Sr is wide enough to take in part of the neighbours' states, so its weight at the Fermi level can be too high.", "These states are calculated without spin–orbit coupling, which would split In 5p."], "structure": {"cell": {"a": 4.594, "b": 17.826, "c": 7.532}, "sites": [["Sr", "4c", 0, 0.3811, 0.25], ["Zn", "4c", 0, 0.7296, 0.25], ["In", "4a", 0, 0, 0], ["In", "4c", 0, 0.5706, 0.25], ["In", "8f", 0, 0.1805, 0.0513]], "relaxed_in": "r²SCAN", "starting_structure": "a calculated one from the Alexandria database"}, "values": {"filled_shells": {"Zn 3d": {"electrons_per_atom": 10.0, "centre_eV": -7.92, "lower_mark_eV": -8.1, "upper_mark_eV": -7.8}, "In 5s": {"electrons_per_atom": 1.3, "centre_eV": -5.23, "lower_mark_eV": -8.6, "upper_mark_eV": -1.4}, "In 5p": {"electrons_per_atom": 2.2, "centre_eV": -3.06, "lower_mark_eV": -7.3, "upper_mark_eV": -0.7}}, "states_at_the_fermi_level_per_eV_per_atom": 0.33, "mean_states_per_eV_per_atom_in_ranges_from_the_fermi_level": {"−1.5 to 0 eV": 0.37, "−0.3 to 0 eV": 0.36, "0 to 0.3 eV": 0.37, "0 to 1.5 eV": 0.43}, "shares_at_the_fermi_level_percent": {"In 5p": 55, "In 5s": 20, "Sr 4d": 16, "the rest": 8}, "states_at_the_fermi_level_per_eV_per_atom_of_its_element": {"Sr 4d": 0.31, "Zn 3d": 0.009, "In 5s": 0.1, "In 5p": 0.27}}, "ground_state": {"method": "r²SCAN", "program": "our DFT code", "energy_above_hull_meV_per_atom": 43, "magnetic_order": "none"}, "notes_on_the_results": {"notes": ["Within 1.5 eV of the Fermi level the density of states, per eV and atom and averaged over about 0.1 eV, is highest (0.51) at +1.45 eV. Within 1.5 eV of the Fermi level it is lowest (0.31) at −0.40 eV.", "The remaining notes are on the crystal's structure and ground state.", "The crystal's relaxation began in space group P2_1/m with 12 atoms in the primitive cell, and ended within 0.03 Å of the higher symmetry of space group Cmcm."]}, "run_times": {"this_property": ["Our DFT code, r²SCAN single point with density of states, 2 runs (12 atoms, 160 k-points, 1,080-point k-mesh for the density of states): 64 to 67 s each on 16 vCPUs (AMD EPYC).", "Of these, the runs added for the analysis of the shells (methods run: r²SCAN) used 18 vCPU-minutes.", "Of these, the runs added for the analysis of the Fermi level (methods run: r²SCAN) used 17 vCPU-minutes.", "A calculation may also rest on runs that weren't added for it."]}}